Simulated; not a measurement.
{"formula": "CeSi5", "space_group": "Immm", "property": "electron–phonon coupling and superconductivity", "method": {"name": "An attempt at harmonic phonons and their coupling to the electrons by linear response in r²SCAN, without spin–orbit coupling, and then at the isotropic Eliashberg equations, with an assumed μ* of 0.13, the conventional value (arXiv:cond-mat/9604124), which we take at the phonons' root mean square energy", "program": "dft", "known_error": "In our tests on 39 superconductors it gave 0.3 to 5.5 times the measured transition temperature, and typically 1.3 times, on 20 its λ was typically 1.5 times the value inferred from experiment, and a few metals that hardly superconduct, or don't, got transitions of up to 12 K, but no crystal in those tests has f electrons among its bands."}, "notes": ["The DFT code relaxed the crystal again in r²SCAN, where its volume is the same. Linear response gave its harmonic phonons and their coupling to the electrons, on a mesh that stands for a supercell 11 Å wide. The electrons' smearing of 0.4 eV, with which the phonons were calculated, can hide a weak charge-density wave. For the sums over the Fermi surface, the phonons and their coupling were interpolated onto a much denser mesh.", "r²SCAN treats the f electrons of Ce as ordinary band electrons, which is wrong where they are nearly localised. Their repulsion, which is left out, makes them heavier, and can break pairs or bind them without phonons, so the real heat capacity and transition may be quite different. Spin–orbit coupling is left out, which may matter with Ce.", "The remaining notes are on the crystal's structure and ground state.", "r²SCAN leaves the 4f electron of trivalent Ce at the Fermi level, which can make an insulator a metal. A partly filled 4f shell has several states in r²SCAN, and a calculation can end in one that is up to 0.1 eV per atom above the lowest."], "caution": "Some of these results are doubtful; see the notes after them.", "values": {"electron_phonon_coupling_lambda": null, "superconducting_temperature_K": null}, "structure": {"cell": {"a": 3.739, "b": 6.044, "c": 9.294}, "sites": [["Ce", "2a", 0, 0, 0], ["Si", "2d", 0.5, 0, 0.5], ["Si", "8l", 0, 0.195, 0.3278]], "relaxed_in": "r²SCAN", "starting_structure": "a calculated one from the Materials Project"}, "ground_state": {"method": "r²SCAN", "program": "dft", "energy_above_hull_meV_per_atom": 154, "magnetic_order": "ferromagnetic", "kind_of_order_is_decided_in_this_method": false}, "notes_on_the_results": {"notes": ["No value is given. The ground state has moments, which a run in PBEsol didn't keep, and this calculation is of the crystal without them.", "The run's numbers follow all the same. They may be far off.", "Coupling: λ = 0.34, with 0.53 states per eV per atom at r²SCAN's Fermi level. The phonons that couple have a logarithmic mean of 21.5 meV and a root mean square of 25.7 meV, so λ⟨ω²⟩ = 226 meV². That product goes inversely as the mass of the atoms that move, so it weighs light atoms most, and compares the strength of scattering only between crystals of like masses. The highest phonon is 51.1 meV.", "Phonons under 21.5 meV give half of λ. By wavevector, the 45% of the zone that couples most strongly gives half. The three lowest of the 18 branches give 21%. By the atoms that move, Ce gives 0.07 and Si gives 0.27.", "Transition: the isotropic Eliashberg equations give none down to 0.1 K with an assumed repulsion of μ* = 0.13, and 0.33 K with 0.10. The anisotropic equations, which let the gap vary over the Fermi surface as it can in a clean crystal, and follow the density of states away from the Fermi level, give 0.47 K.", "The coupling makes the electrons 1 + λ = 1.34 times as heavy, and with that their heat capacity over the temperature is γ = 10.02 mJ/(mol K²) per formula unit. The bands alone give a plasma energy of E = 5.0 eV and a Fermi speed of v = 0.57 × 10⁶ m/s, in the mean over directions. With no isotropic transition, no gap, penetration depth or coherence length is given.", "With an eighth of the points on the mesh for the Fermi surface, λ comes out 4% lower. The full mesh's density of states is within 3% of the converged one. The phonons' own mesh wasn't refined. At q = (0.5, 0, 0.5) and q = (0.5, 0.5, 0) in the reciprocal axes of the cell that is given, where a distortion would double the primitive cell, the phonons are merely interpolated, so an instability there could be missed.", "The remaining notes are on the crystal's structure and ground state.", "The magnetic order is undecided, since the lowest states are too close to rank with confidence. DFT often gives a metal weak moments that the real one lacks, so this one's may not be real."]}, "run_times": {"this_property": ["r²SCAN single point, 2 runs (6 atoms): 6 s (80 k-points) and 11 s (864 k-points) on 4 vCPUs (Intel Xeon).", "r²SCAN relaxation (6 atoms, 360 k-points, 2 steps): 9 s on 4 vCPUs (Intel Xeon).", "r²SCAN DFPT electron–phonon coupling with its ground state, Boltzmann resistivity and Eliashberg equations (6 atoms, 324 k-points, 12-point q-mesh, 6,144-point fine k- and q-mesh): 45 min on 16 vCPUs (Intel Xeon).", "Together these used 12 vCPU-hours."]}}